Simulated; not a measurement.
{"formula": "SrCaAu4Zn2", "space_group": "R-3m", "property": "electric field gradients and quadrupole couplings", "method": {"name": "r²SCAN", "program": "dft", "known_error": "These runs use's own PAW data, which differ from the ground state's."}, "notes": ["The gradients are for atoms at rest. Vzz is the tensor's principal value of largest size. A coupling is the size of eQVzz/h, for the isotope's tabulated quadrupole moment Q (Stone, IAEA, INDC(NDS)-0833, 2021). A site's number counts its element's sites in the structure's order.", "Spin–orbit coupling is left out, which can move the gradients at and beside Au. In our tests it moved some heavy elements' by next to nothing, and Bi's in Bi₂Se₃ by over half."], "caution": "Some of these results are doubtful; see the notes after them.", "values": {"sites": {"Sr": {"Vzz_1e21_V_per_m2": -4.18, "asymmetry": 0.0, "isotope": "87Sr", "quadrupole_coupling_size_MHz": 30.8, "highest_NQR_line_MHz": 5.14}, "Ca": {"Vzz_1e21_V_per_m2": -1.43, "asymmetry": 0.0, "isotope": "43Ca", "quadrupole_coupling_size_MHz": 1.41, "highest_NQR_line_MHz": 0.302}, "Au1": {"Vzz_1e21_V_per_m2": 19.4, "asymmetry": 0.0, "Vzz_axis": "along c", "isotope": "197Au", "quadrupole_coupling_size_MHz": 256, "highest_NQR_line_MHz": 128}, "Au2": {"Vzz_1e21_V_per_m2": 20.9, "asymmetry": 0.0, "Vzz_axis": "along c", "isotope": "197Au", "quadrupole_coupling_size_MHz": 276, "highest_NQR_line_MHz": 138}, "Zn": {"Vzz_1e21_V_per_m2": 6.84, "asymmetry": 0.0, "isotope": "67Zn", "quadrupole_coupling_size_MHz": 20.2, "highest_NQR_line_MHz": 6.05}}}, "structure": {"cell": {"a": 4.503, "c": 30.522}, "sites": [["Sr", "3a", 0, 0, 0], ["Ca", "3b", 0, 0, 0.5], ["Au", "6c", 0, 0, 0.1076], ["Au", "6c", 0, 0, 0.3991], ["Zn", "6c", 0, 0, 0.246]], "relaxed_in": "r²SCAN", "starting_structure": "a calculated one from the Alexandria database"}, "ground_state": {"method": "r²SCAN", "program": "dft", "energy_above_hull_meV_per_atom": 46, "magnetic_order": "none"}, "notes_on_the_results": {"notes": ["By Löwdin's projections in the DFT code, Au1's d orbitals hold 9.76 electrons, and dxy + dx²−y² − (dxz + dyz)/2 − dz² is −0.02, with z along the axis of Vzz; Au2's d orbitals hold 9.75 electrons, and dxy + dx²−y² − (dxz + dyz)/2 − dz² is −0.01, with z along the axis of Vzz. These counts move charge from anions to cations, so they compare only between sites with like neighbours, and to about 0.03 electron. A positive imbalance makes Vzz more positive, but uneven p orbitals, which aren't counted, often outweigh it.", "The gradient at Au1 and Au2 is less sure than the known error says. Those of linear gold(I) were 11 to 38% too small, and those of square-planar gold(III) up to 1.9 mm/s off, most of all where the measured one is near zero.", "At Sr, Ca and Zn, a coarser mesh of k-points may change the gradient by up to a quarter, or by 0.04 × 10²¹ V/m² where it is small."]}, "run_times": {"this_property": ["r²SCAN single point with electric field gradients (8 atoms, 2,700 k-points): 78 s on 4 vCPUs (Intel Xeon).", "r²SCAN single point with electric field gradients on a coarser k-mesh as a check (8 atoms, 1,323 k-points): 55 s on 4 vCPUs (Intel Xeon).", "r²SCAN single point (8 atoms, 578 k-points): 25 s on 4 vCPUs (AMD EPYC).", "Together these used 11 vCPU-minutes."]}}